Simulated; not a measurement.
{"formula": "Rb2SrThS4", "space_group": "P2/m", "property": "point defect", "of": {"defect": "S vacancy", "site": ["S", "2m", 0.2556, 0, 0.701]}, "method": {"name": "r²SCAN+rVV10 supercell at one k-point, searched from several starting structures in PBEsol, corrected for its size, and set against HSE06's band edges", "program": "VASP 6.6.1, with our DFT code for the band edges and the permittivity, and pydefect 0.10.1 for the correction", "known_error": "Seven anion vacancies' levels were 0.6 eV from measured ones on average; formation energies were 0.5 eV off for Schottky and Frenkel pairs, nearly all in halides, and a like calculation of neutral oxygen vacancies was 0.8 eV off."}, "notes": ["Charges from +2 to 0 were calculated, in a supercell of 48 atoms whose images lie 11.3 Å apart. There, at one mean-value k-point, away from Γ, VASP relaxed seven defect structures with PBEsol, and then, with r²SCAN+rVV10, the best at each charge that the defect held. A relaxation stops, often at its first step in the second functional, once it is predicted to gain under 4 meV more in the first or 8 meV in the second, and that gain is counted. One that runs out of steps may have up to 50 meV left. The size correction (after Kumagai and Oba) uses a static permittivity of 7.2 to 12.3 by axis. Of two sites it is on the one that is lowest at a charge of +2, by 0.78 eV in PBEsol. Its other charges were started only there, and on another site its levels may differ.", "The remaining notes are on the crystal's structure and ground state.", "The gap in r²SCAN+rVV10 is typically 20 to 30% too narrow, by our tests."], "caution": "Some of these results are doubtful; see the notes after them.", "structure": {"cell": {"a": 7.405, "b": 4.277, "c": 7.987, "beta": 107.87}, "sites": [["Rb", "1a", 0, 0, 0], ["Rb", "1e", 0.5, 0.5, 0], ["Sr", "1f", 0, 0.5, 0.5], ["Th", "1g", 0.5, 0, 0.5], ["S", "2m", 0.2556, 0, 0.701], ["S", "2n", 0.2831, 0.5, 0.3007]], "relaxed_in": "r²SCAN+rVV10", "starting_structure": "a calculated one from the Alexandria database"}, "values": {"host_band_gap_eV": 3.2, "stable_charges": [2, 1, 0], "further_charges_may_be_stable": true, "transition_levels": [{"charges": "+2/+1", "above_valence_band_eV": 1.85, "below_conduction_band_eV": 1.35}, {"charges": "+1/0", "above_valence_band_eV": 3.11, "below_conduction_band_eV": 0.09}], "formation_energy_with_fermi_level_at_valence_band_top_eV": {"+2": -3.57, "+1": -1.72, "0": 1.39}, "formation_energy_with_fermi_level_in_mid_gap_eV": -0.37, "growth_for_these_energies": {"favours_the_defect": "most", "chemical_potentials_from_elements_at_0_K_eV": {"S": -3.79}, "in_equilibrium_with": ["elemental Rb", "solid Rb₂ThS₃ from Alexandria", "solid ThS from the Materials Project"]}, "opposite_growth": {"chemical_potentials_from_elements_at_0_K_eV": {"S": -0.13}, "in_equilibrium_with": ["solid Rb₂ThS₃ from Alexandria", "solid Rb₂S₅ from the Materials Project", "solid Th₂S₅ from the Materials Project"], "adds_to_formation_energy_eV": 3.65}, "unpaired_electrons": {"+2": 0, "+1": 1, "0": 0}, "capture_of_a_carrier": {"charge_before": 1, "captures": "hole", "zero_phonon_line_eV": 1.85, "relaxation_energy_eV": 0.72, "mean_phonon_energy_meV": 23, "huang_rhys_factor": 31.9, "classical_barrier_to_nonradiative_capture_eV": 0.45, "emission_peak_if_radiative_eV": 1.13, "emission_width_at_300_K_eV": 0.47}}, "ground_state": {"method": "r²SCAN+rVV10", "program": "our DFT code", "energy_above_hull_meV_per_atom": 1, "magnetic_order": "none"}, "notes_on_the_results": {"notes": ["Aligned by the mean electrostatic potential, HSE06's valence-band top lies 0.37 eV below r²SCAN+rVV10's, and its conduction-band bottom 0.17 eV above r²SCAN+rVV10's, whose gap is 2.66 eV with the supercell's settings. These values leave out spin–orbit coupling, which hardly changes the ground state's gap. Unless it is said below, a deep level stays put while those edges move, so its depth changes by that edge's shift.", "At a charge of +2, its nearest Th (at first 2.76 Å away) moves about 0.35 Å outwards, its 2 nearest Sr (at first 2.98 Å away) move about 0.25 Å outwards, and its 2 nearest Rb (at first 3.30 Å away) move about 0.1 Å outwards. At a charge of +1, with one unpaired electron and 46% of the atoms' spin on one Th, its nearest Th (at first 2.76 Å away) moves about 0.15 Å outwards, its 2 nearest Sr (at first 2.98 Å away) move about 0.05 Å outwards, and its 2 nearest Rb (at first 3.30 Å away) move by under 0.05 Å on average. At a charge of 0, its nearest Th (at first 2.76 Å away) moves about 0.05 Å outwards, its 2 nearest Sr (at first 2.98 Å away) move about 0.05 Å inwards, and its 2 nearest Rb (at first 3.30 Å away) move about 0.05 Å inwards.", "These energies put the crystal 1 meV per atom above its competing phases of other formulas, which is within the functional's error, so it is taken as level with them, which narrows the chemical potentials' range or fixes them.", "At a charge of +1 the defect can capture a hole from the valence-band top, which frees 1.85 eV. The atoms then move, by 4.2 amu^½ Å in mass-weighted distance, and give 0.72 eV to phonons, so the emission peaks at 1.13 eV. Of that relaxation, 0.30 eV is the correction for the cell's size, mostly for the ions' polarisation beyond it. The motion and its forces are only those within the cell. By the forces that set off that motion, the phonons' mean energy is 23 meV, and so the Huang–Rhys factor is 32. That makes the band 0.30 eV wide at half its height in the cold, and 0.47 eV at 300 K. The two states' parabolas cross 0.45 eV up, which is the classical barrier to capture without light. Any error in HSE06's gap passes into these energies. Stiff modes rule the phonons' mean energy, so the Huang–Rhys factor is a lower bound. The hole is taken from its band's edge, though by this method it first traps itself in this crystal, by 0.19 eV, which would lower the zero-phonon line by as much. In our tests in GaN, this method's emission peaks were 0.15 to 0.9 eV too low.", "Much of the conduction-band bottom lies on Th, whose 5f levels r²SCAN+rVV10 misplaces, so the defect's levels are less sure than usual. No run was made at a negative charge, since the search stops where PBEsol shows no level of the defect's own for more electrons, so such a state isn't ruled out.", "With the Fermi level less than 1.79 eV above the valence-band top its energy is below zero, so it would form until it had pushed the Fermi level back.", "HSE06 often makes so wide a gap too narrow, by a few tenths of an eV or, in the widest, by over 2 eV, so levels may lie further from one edge or both than is given, and one just inside the true gap may be missed. The edges' error also passes into the formation energies of charged states, and of those with a shallow or localised carrier."]}, "run_times": {"this_property": ["Our DFT code, r²SCAN single point, 2 runs (8 atoms): 8 s (36 k-points) and 12 s (168 k-points) on 4 vCPUs.", "Our DFT code, r²SCAN single point with band energies, 3 runs (8 atoms): from 12 s (36 k-points, bands at 30 k-points) to 15 s (36 k-points, bands at 108 k-points) on 4 vCPUs, summing to 40 s.", "Our DFT code, HSE06 single point with band energies (8 atoms, 48 k-points, bands at 4 k-points): 67 s on 16 vCPUs (Intel Xeon).", "Our DFT code, r²SCAN DFPT Γ-point phonons, permittivity and Born charges with their ground state (8 atoms, 60 k-points, further k-points of its own for the field's response): 36 s on 16 vCPUs (Intel Xeon).", "pydefect, finite-size charge corrections, 9 runs: 2 to 3 s each on 4 vCPUs, summing to 21 s.", "Its runs, timed or not, include those on the perfect crystal, and any on an element, but not those behind its hull of competing phases."]}}